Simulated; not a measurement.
{"formula": "SrCuP2", "space_group": "Fmm2", "property": "optical response and colour of a metal", "method": {"name": "r²SCAN", "program": "dft", "known_error": "In our tests on 21 metals, its reflectance near 633 nm missed the measured one by 4 percentage points in the median, but by 19 to 28 in copper, TiN and AuAl₂, and in an earlier test by 38 in VN."}, "notes": ["The spectrum is that of independent particles, without local fields or spin–orbit coupling. The free electrons' damping isn't calculated, but taken as 0.1 eV. The transitions between bands are smeared by 0.1 eV, and their lifetimes, which would smooth peaks and dips, are left out.", "r²SCAN puts the filled d bands of Cu too high, so any transitions from them begin too low, in a true metal by some tenths of an eV.", "The lowest plasmon is taken as the first energy at which ε₁ rises through zero with an ε₂ under 2, or under 5 if that zero is sharp. The strongest peak of energy loss can lie far higher. Over 8 eV ε₁ often grazes zero, so the plasmon can be many eV wide, and another zero could have counted. Its energy hasn't been tested against measurement."], "structure": {"cell": {"a": 5.462, "b": 21.759, "c": 5.351}, "sites": [["Sr", "8c", 0, 0.1171, 0], ["Cu", "8b", 0.25, 0.25, 0.2495], ["P", "8c", 0, 0.1871, 0.4996], ["P", "8d", 0.2004, 0, 0.7107]], "relaxed_in": "r²SCAN", "starting_structure": "a calculated one from the Alexandria database"}, "values": {"unscreened_plasma_energy_of_free_electrons_eV": 3.16, "least_unscreened_plasma_energy_over_polarisations_eV": 0.87, "polarisation_of_plasmon_and_onset": "along c", "lowest_plasmon_eV": 15.01, "interband_onset_eV": null, "reflectance_percent": {"450 nm": 31, "550 nm": 35, "633 nm": 35, "650 nm": 34}, "permittivity_at_633_nm": {"ε1": 1.5, "ε2": 7.7}, "dip_in_reflectance": {"wavelength_nm": 460, "reflectance_percent": 30}, "interband_ε2": {"0.5 eV": 19, "0.75 eV": 15, "1 eV": 12, "1.25 eV": 9.7, "1.5 eV": 8.7, "2 eV": 6.9, "3 eV": 6.6, "5 eV": 11}, "colour_CIELAB": {"L*": 65, "a*": 0, "b*": 4, "C*": 4}, "sunlight_absorbed_by_an_opaque_piece_percent": 60, "daylight_through_a_10_nm_film_percent": 54, "width_of_hyperbolic_range_eV": 0.18, "absorption_of_a_small_sphere_in_water_um2_per_um3": {"400 to 700 nm": 13, "700 to 1350 nm": 9.2}, "mean_interband_ε2_from_800_to_2500_nm": 12}, "ground_state": {"method": "r²SCAN", "program": "dft", "energy_above_hull_meV_per_atom": 104, "magnetic_order": "none"}, "notes_on_the_results": {"notes": ["A reflectance is a flat surface's at normal incidence, and the colour is that of its mirror reflection in daylight. They and ε are means over polarisations. The film is free-standing, and the sunlight is AM1.5G. The sphere is far smaller than the wavelength, and a value for a range is a mean over photon energy. The dip is the lowest clear local minimum from 390 to 750 nm, and its place is only rough.", "The crystal is so anisotropic that the film is calculated from the whole tensor of ε, and not from its mean. The film's value is the daylight that passes through flat grains which are much wider than the wavelength, averaged over all their orientations, for unpolarised light that falls face on. A single crystal 10 nm thick would pass 49 to 67%, depending on its orientation. A film whose grains are far smaller than its thickness would pass 53%, by Bruggeman's effective medium. We haven't tested either model of the grains against a measured film, and grains of a size between them can give a value outside both.", "The free electrons' plasma energy is 3.16 eV (3.7 along a, 0.9 along b and 4.0 along c). The plasmon is given for light polarised along c, where the crystal conducts best. That polarisation's ε₁ first rises through zero at 2.54 eV, but with an ε₂ of 6.6 that is too damped to count as a plasmon. The lowest zero that is sharp, or has little loss, is the plasmon at 15.01 eV.", "Up to 8 eV, the mean ε₂ of the transitions between bands has a local peak of 12 at 4.3 eV. For light polarised along c, the ε₂ of the transitions between bands is already over 1 at 0.3 eV, the lowest energy that is looked at, so no onset is given. A clear window, in which it stays under 1 just above the plasmon, is looked for only where the plasmon lies under 5 eV.", "At 633 nm, by axis, ε is 4.2 + 3.1i along a, 7.9 + 2.7i along b and −7.7 + 17i along c. Depending on the polarisation, it reflects 18% along a, 24% along b and 61% along c, a contrast of 44 points by the unrounded values.", "Between 0.5 and 5 eV, a small sphere of it in water absorbs with its most prominent peak at 1.45 eV, where its cross-section for each volume is 13 μm² per μm³ and ε is −1.3 + 4.9i for the polarisation that absorbs most. By 5 eV that cross-section has risen further, to 44. The sphere's plasmon needs ε₁ near −3.5 and a small ε₂.", "From 0.98 eV to 1.16 eV the crystal is hyperbolic: ε₁ is negative for one polarisation and positive for another, and in both larger in size than ε₂. The loss matters least at 1.08 eV, where ε is −9.7 + 8.9i along a, 5.6 + 2.1i along b and −5.3 + 24i along c. Its lower end is set by the negative ε₁, and just beyond it ε is −13 + 13i along a. Its upper end is set by the negative ε₁, and just beyond it ε is −6.9 + 6.9i along a."]}, "run_times": {"this_property": ["r²SCAN single point with independent-particle optics (8 atoms, 392 k-points, 97 bands, k·p interpolation between the k-points): 2.3 min on 4 vCPUs (Intel Xeon)."]}}